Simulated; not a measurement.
{"series": "on α-cristobalite SiO₂(101) with 4.9 single silanols per nm²: first SiH₂L₂ binds at O–H and loses L as HL; and in this step H₂O replaces the grafted group's L with OH, releasing HL", "what_changes": "the ligand L", "about": "These values are gathered from the members' own records, and the series may have further members that aren't given here. A pair of members is compared in the methods that have both. The methods disagree on it if two put it in opposite orders, each by more than any stated margin, and it's otherwise too close to tell if one is within that margin. Signs are counted likewise. A percentage is null where the mean size is within the margin. Agreement between methods doesn't show that they're right.", "quantities": [{"quantity": "the largest rise on the whole way from the reactants to the products, any desorption included, in eV", "methods_and_checks": ["Plane-wave PAW DFT on slabs in the DFT code, with no zero-point terms. A learned potential proposed the structures, r²SCAN+rVV10 converged them, and any other method is a single point on those. This sort of step missed our check against measurements. Against 4 measured apparent activation energies, of silanes with silica's OH and of water with Al–CH₃, with zero-point terms added, r²SCAN+rVV10 was off by 0.27 eV on average (31% of their mean size), and too low in 2. On the same structures the error was 0.26 eV (30%) in HSE06-D3(BJ), 0.28 eV (33%) in rev-vdW-DF2, 0.48 eV (56%) in RPBE. Of 5 differences over 0.3 eV between those cases, r²SCAN+rVV10 had the right sign in 3, and was off by 0.45 eV (55%) on average. One reference was measured in supercritical CO₂, and one is our slope through two measured rates. No barrier of a metal precursor, or on a nitride, was checked. As a rough test of energies, one molecule's ligand exchanges in r²SCAN+rVV10 released this share of a whole cycle's measured heat, which includes the film's condensation: 72% for Al₂O₃. RPBE has no dispersion term, so can put a state that dispersion binds, as it does a large adsorbed molecule, far too high. The methods' agreement is therefore also counted without it. A value “on a cluster” is a hybrid's on the slab, corrected to the named method on a cluster that is cut from it, and so isn't independent of that hybrid's."], "members": [{"member": "I", "r²SCAN+rVV10": 0.56, "CCSD(T) on a cluster": 0.68, "HSE06-D3(BJ)": 0.6, "rev-vdW-DF2": 0.6, "RPBE": 0.77, "ωB97M-V": 0.61}, {"member": "NEt₂", "note": "Its own record lists a doubt.", "r²SCAN+rVV10": 0.88, "CCSD(T) on a cluster": 0.85, "HSE06-D3(BJ)": 0.9, "rev-vdW-DF2": 0.86, "RPBE": 0.75, "ωB97M-V": 0.85}, {"member": "NHtBu", "note": "Its own record lists a doubt.", "r²SCAN+rVV10": 0.89, "CCSD(T) on a cluster": 0.79, "HSE06-D3(BJ)": 0.9, "rev-vdW-DF2": 0.89, "RPBE": 0.74, "ωB97M-V": 0.79}], "agreement": {"margin": 0.03, "all methods but CCSD(T) on a cluster and RPBE": {"on_each_member's_sign": {"agree": 3, "disagree": 0}, "on_each_pair's_order": {"agree": 2, "disagree": 0, "too_close_to_tell": 1}}, "all methods": {"on_each_member's_sign": {"agree": 3, "disagree": 0}, "on_each_pair's_order": {"agree": 0, "disagree": 0, "too_close_to_tell": 3}}, "HSE06-D3(BJ) against r²SCAN+rVV10": {"on_each_member's_sign": {"agree": 3, "disagree": 0}, "on_each_pair's_order": {"agree": 2, "disagree": 0, "too_close_to_tell": 1}, "mean_difference": 0.0233, "mean_absolute_difference_as_percent_of_the_mean_size": 3.0, "mean_absolute_difference_in_changes_between_members_as_percent_of_their_mean_size": 9.1}, "rev-vdW-DF2 against r²SCAN+rVV10": {"on_each_member's_sign": {"agree": 3, "disagree": 0}, "on_each_pair's_order": {"agree": 2, "disagree": 0, "too_close_to_tell": 1}, "mean_difference": 0.00667, "mean_absolute_difference_as_percent_of_the_mean_size": 2.6, "mean_absolute_difference_in_changes_between_members_as_percent_of_their_mean_size": 18.2}, "ωB97M-V against r²SCAN+rVV10": {"on_each_member's_sign": {"agree": 3, "disagree": 0}, "on_each_pair's_order": {"agree": 2, "disagree": 0, "too_close_to_tell": 1}, "mean_difference": -0.0267, "mean_absolute_difference_as_percent_of_the_mean_size": 7.7, "mean_absolute_difference_in_changes_between_members_as_percent_of_their_mean_size": 45.5}, "CCSD(T) on a cluster against r²SCAN+rVV10": {"on_each_member's_sign": {"agree": 3, "disagree": 0}, "on_each_pair's_order": {"agree": 2, "disagree": 0, "too_close_to_tell": 1}, "mean_difference": -0.00333, "mean_absolute_difference_as_percent_of_the_mean_size": 10.7, "mean_absolute_difference_in_changes_between_members_as_percent_of_their_mean_size": 66.7}, "RPBE against r²SCAN+rVV10": {"on_each_member's_sign": {"agree": 3, "disagree": 0}, "on_each_pair's_order": {"agree": 0, "disagree": 0, "too_close_to_tell": 3}, "mean_difference": -0.0233, "mean_absolute_difference_as_percent_of_the_mean_size": 21.0, "mean_absolute_difference_in_changes_between_members_as_percent_of_their_mean_size": 109.1}}}, {"quantity": "the adsorption energy, in eV", "methods_and_checks": ["Plane-wave PAW DFT on slabs in the DFT code, with no zero-point terms. A learned potential proposed the structures, r²SCAN+rVV10 converged them, and any other method is a single point on those. This sort of step missed our check against measurements. Against 4 measured apparent activation energies, of silanes with silica's OH and of water with Al–CH₃, with zero-point terms added, r²SCAN+rVV10 was off by 0.27 eV on average (31% of their mean size), and too low in 2. On the same structures the error was 0.26 eV (30%) in HSE06-D3(BJ), 0.28 eV (33%) in rev-vdW-DF2, 0.48 eV (56%) in RPBE. Of 5 differences over 0.3 eV between those cases, r²SCAN+rVV10 had the right sign in 3, and was off by 0.45 eV (55%) on average. One reference was measured in supercritical CO₂, and one is our slope through two measured rates. No barrier of a metal precursor, or on a nitride, was checked. As a rough test of energies, one molecule's ligand exchanges in r²SCAN+rVV10 released this share of a whole cycle's measured heat, which includes the film's condensation: 72% for Al₂O₃. RPBE has no dispersion term, so can put a state that dispersion binds, as it does a large adsorbed molecule, far too high. The methods' agreement is therefore also counted without it. A value “on a cluster” is a hybrid's on the slab, corrected to the named method on a cluster that is cut from it, and so isn't independent of that hybrid's."], "members": [{"member": "I", "r²SCAN+rVV10": -0.74, "CCSD(T) on a cluster": -0.65, "HSE06-D3(BJ)": -0.72, "rev-vdW-DF2": -0.69, "RPBE": -0.37, "ωB97M-V": -0.68}, {"member": "NEt₂", "note": "Its own record lists a doubt.", "r²SCAN+rVV10": -0.71, "CCSD(T) on a cluster": -0.64, "HSE06-D3(BJ)": -0.7, "rev-vdW-DF2": -0.64, "RPBE": -0.33, "ωB97M-V": -0.64}, {"member": "NHtBu", "note": "Its own record lists a doubt.", "r²SCAN+rVV10": -0.76, "CCSD(T) on a cluster": -0.69, "HSE06-D3(BJ)": -0.75, "rev-vdW-DF2": -0.72, "RPBE": -0.36, "ωB97M-V": -0.68}], "agreement": {"margin": 0.03, "all methods but CCSD(T) on a cluster and RPBE": {"on_each_member's_sign": {"agree": 3, "disagree": 0}, "on_each_pair's_order": {"agree": 1, "disagree": 0, "too_close_to_tell": 2}}, "all methods": {"on_each_member's_sign": {"agree": 3, "disagree": 0}, "on_each_pair's_order": {"agree": 0, "disagree": 0, "too_close_to_tell": 3}}, "HSE06-D3(BJ) against r²SCAN+rVV10": {"on_each_member's_sign": {"agree": 3, "disagree": 0}, "on_each_pair's_order": {"agree": 1, "disagree": 0, "too_close_to_tell": 2}, "mean_difference": 0.0133, "mean_absolute_difference_as_percent_of_the_mean_size": 1.8, "mean_absolute_difference_in_changes_between_members_as_percent_of_their_mean_size": 20.0}, "rev-vdW-DF2 against r²SCAN+rVV10": {"on_each_member's_sign": {"agree": 3, "disagree": 0}, "on_each_pair's_order": {"agree": 1, "disagree": 0, "too_close_to_tell": 2}, "mean_difference": 0.0533, "mean_absolute_difference_as_percent_of_the_mean_size": 7.2, "mean_absolute_difference_in_changes_between_members_as_percent_of_their_mean_size": 60.0}, "ωB97M-V against r²SCAN+rVV10": {"on_each_member's_sign": {"agree": 3, "disagree": 0}, "on_each_pair's_order": {"agree": 1, "disagree": 0, "too_close_to_tell": 2}, "mean_difference": 0.07, "mean_absolute_difference_as_percent_of_the_mean_size": 9.5, "mean_absolute_difference_in_changes_between_members_as_percent_of_their_mean_size": 40.0}, "CCSD(T) on a cluster against r²SCAN+rVV10": {"on_each_member's_sign": {"agree": 3, "disagree": 0}, "on_each_pair's_order": {"agree": 1, "disagree": 0, "too_close_to_tell": 2}, "mean_difference": 0.0767, "mean_absolute_difference_as_percent_of_the_mean_size": 10.4, "mean_absolute_difference_in_changes_between_members_as_percent_of_their_mean_size": 40.0}, "RPBE against r²SCAN+rVV10": {"on_each_member's_sign": {"agree": 3, "disagree": 0}, "on_each_pair's_order": {"agree": 0, "disagree": 0, "too_close_to_tell": 3}, "mean_difference": 0.383, "mean_absolute_difference_as_percent_of_the_mean_size": 52.0, "mean_absolute_difference_in_changes_between_members_as_percent_of_their_mean_size": 60.0}}}, {"quantity": "the reaction energy, in eV", "methods_and_checks": ["Plane-wave PAW DFT on slabs in the DFT code, with no zero-point terms. A learned potential proposed the structures, r²SCAN+rVV10 converged them, and any other method is a single point on those. This sort of step missed our check against measurements. Against 4 measured apparent activation energies, of silanes with silica's OH and of water with Al–CH₃, with zero-point terms added, r²SCAN+rVV10 was off by 0.27 eV on average (31% of their mean size), and too low in 2. On the same structures the error was 0.26 eV (30%) in HSE06-D3(BJ), 0.28 eV (33%) in rev-vdW-DF2, 0.48 eV (56%) in RPBE. Of 5 differences over 0.3 eV between those cases, r²SCAN+rVV10 had the right sign in 3, and was off by 0.45 eV (55%) on average. One reference was measured in supercritical CO₂, and one is our slope through two measured rates. No barrier of a metal precursor, or on a nitride, was checked. As a rough test of energies, one molecule's ligand exchanges in r²SCAN+rVV10 released this share of a whole cycle's measured heat, which includes the film's condensation: 72% for Al₂O₃. RPBE has no dispersion term, so can put a state that dispersion binds, as it does a large adsorbed molecule, far too high. The methods' agreement is therefore also counted without it. A value “on a cluster” is a hybrid's on the slab, corrected to the named method on a cluster that is cut from it, and so isn't independent of that hybrid's."], "members": [{"member": "I", "r²SCAN+rVV10": -0.46, "CCSD(T) on a cluster": -0.48, "HSE06-D3(BJ)": -0.31, "rev-vdW-DF2": -0.45, "RPBE": -0.34, "ωB97M-V": -0.45}, {"member": "NEt₂", "note": "Its own record lists a doubt.", "r²SCAN+rVV10": -0.49, "HSE06-D3(BJ)": -0.45, "rev-vdW-DF2": -0.43, "RPBE": -0.91, "ωB97M-V": -0.47}, {"member": "NHtBu", "note": "Its own record lists a doubt.", "r²SCAN+rVV10": -0.34, "CCSD(T) on a cluster": -0.32, "HSE06-D3(BJ)": -0.27, "rev-vdW-DF2": -0.31, "RPBE": -0.69, "ωB97M-V": -0.32}], "agreement": {"margin": 0.03, "all methods but CCSD(T) on a cluster and RPBE": {"on_each_member's_sign": {"agree": 3, "disagree": 0}, "on_each_pair's_order": {"agree": 2, "disagree": 0, "too_close_to_tell": 1}}, "all methods": {"on_each_member's_sign": {"agree": 3, "disagree": 0}, "on_each_pair's_order": {"agree": 1, "disagree": 1, "too_close_to_tell": 1}}, "HSE06-D3(BJ) against r²SCAN+rVV10": {"on_each_member's_sign": {"agree": 3, "disagree": 0}, "on_each_pair's_order": {"agree": 2, "disagree": 0, "too_close_to_tell": 1}, "mean_difference": 0.0867, "mean_absolute_difference_as_percent_of_the_mean_size": 20.2, "mean_absolute_difference_in_changes_between_members_as_percent_of_their_mean_size": 73.3}, "rev-vdW-DF2 against r²SCAN+rVV10": {"on_each_member's_sign": {"agree": 3, "disagree": 0}, "on_each_pair's_order": {"agree": 2, "disagree": 0, "too_close_to_tell": 1}, "mean_difference": 0.0333, "mean_absolute_difference_as_percent_of_the_mean_size": 7.8, "mean_absolute_difference_in_changes_between_members_as_percent_of_their_mean_size": 33.3}, "ωB97M-V against r²SCAN+rVV10": {"on_each_member's_sign": {"agree": 3, "disagree": 0}, "on_each_pair's_order": {"agree": 2, "disagree": 0, "too_close_to_tell": 1}, "mean_difference": 0.0167, "mean_absolute_difference_as_percent_of_the_mean_size": 3.9, "mean_absolute_difference_in_changes_between_members_as_percent_of_their_mean_size": 6.7}, "RPBE against r²SCAN+rVV10": {"on_each_member's_sign": {"agree": 3, "disagree": 0}, "on_each_pair's_order": {"agree": 1, "disagree": 1, "too_close_to_tell": 1}, "mean_difference": -0.217, "mean_absolute_difference_as_percent_of_the_mean_size": 69.0, "mean_absolute_difference_in_changes_between_members_as_percent_of_their_mean_size": 360.0}, "CCSD(T) on a cluster against r²SCAN+rVV10": {"on_each_member's_sign": {"agree": 2, "disagree": 0}, "on_each_pair's_order": {"agree": 1, "disagree": 0}, "mean_difference": 0.0, "mean_absolute_difference_as_percent_of_the_mean_size": 5.0, "mean_absolute_difference_in_changes_between_members_as_percent_of_their_mean_size": 33.3}}}]}